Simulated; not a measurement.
{"material": "amorphous SiO₂/largely crystalline HfO₂ with an oxide layer of 75% Ce and 25% Tc", "family": "dipole layers between amorphous silica and largely crystalline hafnia", "design": {"dopant": "Ce", "codopant": "Tc", "share": 25}, "added_cations_1e14_per_cm2": {"Ce": 5.44, "Tc": 1.81}, "method": "Learned potentials made this structure. NEP89 quenched the two films, and PET-MAD relaxed them, and then, with every mass set to 25 u, melted the middle of the stack at 5000 K, held it at 3200 K for 4.5 ps, cooled it to 1400 K in 9 ps and then to 100 K, and relaxed it. r²SCAN at 500 eV (PAW, Γ point, dipole correction) then relaxed it for up to 12 steps, towards 0.12 eV/Å. Atoms tagged 0 stayed where the potentials put them, and those tagged 2 moved as one body. The undoped stacks' and crystalline oxides' values were calculated beforehand in the DFT code, with the same PAW files. A threshold shift is the vacuum step of a blank, which is the same stack with a layer of HfO₂, less this stack's. In trials with Tc alone, no chain of bonds joined the silica to the hafnia in 8 of 11 cells. The shift of such a cell is that of two separate faces with the oxide between them, and not of a bonded gate stack.", "check_against_measurements": "This method missed its check: for six elements, differences between mean shifts were 0.32 V off, where 0.25 was allowed and predicting no change gives 0.44. That supports a large change's direction, and not its size. The other quantities are unchecked. No measured shift was compared for Ce. No measured shift was compared for Tc.", "limits": "There is no silicon channel, gate metal or fixed charge, and the layer was put at the interface by hand. The potentials have no explicit long-range electrostatics. PET-MAD's energies favour large dipoles more than r²SCAN's do, so it probably exaggerates differences between layers. The slab's free faces can set its gap. The melt's height is fixed by an assumed volume for each oxide, which the added thickness mostly repeats.", "note": "This is one small glass. Its step scatters from glass to glass by 0.6 to 1.2 V, depending on the layer, so only the mean of many is a prediction. A state's shares are as the DFT code divides it among the atoms, and another division would give other shares.", "zero_of_the_shifts": "The blank only adds HfO₂ to HfO₂, which should shift nothing, yet its vacuum step lies 0.26 ± 0.05 V from that of the stack with no layer, for an unknown cause. So the zero of these shifts is unsure by about that much, and those from the blank were mostly more negative than the measured ones.", "threshold_shift_of_all_cells_V": {"mean": -0.52, "standard_error": 0.061, "cells": 114, "mean_from_the_stack_with_no_layer": -0.253}, "r2SCAN": {"vacuum_step_hafnia_less_silica_eV": -0.578, "slab_gap_eV": 1.277, "highest_filled_state_shares": {"O": 0.94, "Si": 0.0, "Hf": 0.05, "Ce": 0.01, "Tc": 0.0}, "lowest_empty_state_shares": {"O": 0.03, "Si": 0.0, "Hf": 0.0, "Ce": 0.97, "Tc": 0.0}, "threshold_shift_V": -1.118, "largest_force_left_eV_per_angstrom": 0.373, "dopants": {"Ce": {"effective_coordination_number": 3.77, "oxygen_bond_angstrom": 2.131, "share_of_its_oxygens_on_Si": 0.26, "share_of_its_oxygens_on_Hf": 0.53}, "Tc": {"effective_coordination_number": 3.98, "oxygen_bond_angstrom": 1.713, "share_of_its_oxygens_on_Si": 0.0, "share_of_its_oxygens_on_Hf": 0.5}}, "Si_O_Si_bridges": 42, "oxygens_on_one_Si": 12, "O_O_bonds": 0}, "structure_from_the_learned_potentials": {"cell_angstrom": [10.5, 10.5, 30.0], "elements": "O O O O O Si Si O O O O O O O Si O O Si O O O Si Si Si Si O O Si O O O Si O Si O O O O O O O Si O O O Si O Si O O Si Si O O Si O Si O O Si Si O O O Si O Si O O Si O Si O O O O Hf Hf O Hf Hf O O O O O O O O Hf O O Hf Hf O Hf O Hf Hf O O O Hf O Hf Hf O Hf O Hf O O O O Hf O Hf Hf O Hf O Hf O Hf O O O O O O O O O O O O O O O Hf Hf Hf O O O Ce Ce Ce O O Ce Tc O O O O O O O O O Ce O O Tc Ce O O O O O", "tags": "000100001100000111100001011101001111100100100110101111101101001110011110211212212211111222212122211111211222112122121222111211122212112221212112111111111111111111111111111", "positions_angstrom": [[8.595, 2.858, 5.139], [7.49, 2.323, 7.449], [4.572, 2.184, 7.734], [4.696, 6.267, 11.611], [8.938, 7.068, 8.391], [7.246, 3.088, 6.04], [4.482, 1.883, 6.144], [7.182, 4.684, 6.323], [7.916, 2.723, 11.877], [4.945, 0.033, 9.254], [0.291, 10.341, 7.804], [3.583, 8.041, 5.687], [9.866, 8.601, 6.098], [5.073, 6.066, 6.251], [10.054, 2.414, 5.741], [1.028, 5.538, 9.626], [6.29, 8.172, 18.024], [4.823, 1.635, 9.226], [3.506, 2.141, 10.004], [5.875, 2.416, 5.46], [7.478, 7.368, 6.289], [3.532, 6.531, 6.291], [8.811, 2.454, 8.371], [5.469, 7.621, 11.04], [6.568, 6.095, 6.826], [8.337, 3.596, 9.42], [2.866, 9.645, 10.604], [2.816, 2.437, 11.446], [2.935, 6.519, 7.812], [3.631, 4.896, 9.617], [10.207, 0.818, 5.403], [3.209, 9.513, 6.275], [3.734, 3.8, 11.943], [10.394, 8.923, 11.559], [9.381, 8.66, 12.805], [3.135, 1.112, 12.34], [9.052, 1.161, 9.287], [2.65, 5.409, 5.478], [6.499, 6.269, 8.447], [6.194, 2.011, 10.053], [4.184, 0.282, 5.899], [2.167, 3.931, 6.019], [0.536, 7.498, 11.176], [8.343, 9.506, 7.916], [10.048, 2.59, 7.351], [7.826, 6.574, 9.483], [1.515, 3.562, 14.148], [9.527, 10.202, 8.813], [6.121, 4.441, 10.653], [0.786, 3.398, 5.315], [4.567, 4.812, 10.91], [2.523, 10.105, 12.149], [9.688, 9.403, 10.187], [4.624, 8.022, 9.722], [5.585, 9.498, 17.268], [2.064, 4.099, 7.653], [3.83, 9.366, 9.346], [4.231, 8.03, 19.609], [1.741, 9.798, 5.679], [0.032, 5.972, 10.863], [8.673, 8.107, 7.122], [3.147, 9.31, 7.877], [8.936, 5.86, 10.477], [5.501, 8.642, 12.285], [8.847, 9.669, 14.022], [3.262, 2.797, 5.614], [2.335, 5.307, 8.724], [7.013, 7.448, 10.572], [1.355, 6.779, 14.321], [7.204, 3.234, 10.545], [7.898, 6.841, 16.26], [0.245, 10.005, 6.214], [3.94, 2.964, 24.794], [2.86, 10.431, 20.375], [8.982, 7.553, 18.594], [1.498, 2.963, 24.855], [7.425, 1.02, 20.972], [2.648, 4.712, 24.429], [9.148, 8.212, 22.84], [9.293, 8.278, 20.536], [0.059, 6.462, 23.33], [9.189, 9.967, 24.79], [4.955, 6.251, 21.312], [9.609, 10.167, 17.815], [0.89, 1.463, 18.729], [2.433, 5.728, 19.959], [6.503, 1.481, 19.257], [9.188, 2.966, 24.793], [6.747, 2.964, 24.848], [2.647, 1.212, 24.428], [6.428, 1.215, 23.029], [7.635, 3.907, 17.465], [7.894, 4.714, 24.422], [3.888, 4.522, 20.678], [1.498, 9.96, 24.853], [0.061, 2.964, 23.324], [9.15, 1.22, 22.837], [8.244, 8.662, 17.096], [1.372, 1.276, 20.761], [4.674, 2.712, 18.0], [7.435, 7.71, 20.737], [2.939, 2.542, 20.312], [2.647, 8.211, 24.43], [2.555, 6.99, 16.946], [1.294, 6.169, 18.296], [5.309, 6.464, 23.32], [6.423, 4.715, 23.031], [7.894, 8.213, 24.422], [8.998, 0.705, 13.537], [4.511, 1.031, 19.839], [3.9, 1.215, 22.843], [1.588, 9.984, 16.704], [6.747, 6.465, 24.846], [3.94, 9.967, 24.8], [5.988, 6.946, 19.716], [3.899, 8.218, 22.843], [8.699, 5.552, 17.712], [7.897, 1.215, 24.42], [1.176, 1.213, 23.039], [0.063, 9.962, 23.324], [10.161, 6.44, 21.244], [9.414, 4.553, 20.715], [10.266, 4.864, 18.922], [5.31, 2.964, 23.321], [2.318, 4.252, 17.619], [1.252, 2.709, 11.45], [5.604, 10.436, 21.144], [1.174, 4.715, 23.043], [1.5, 6.462, 24.861], [3.943, 6.464, 24.797], [8.533, 10.139, 20.306], [6.748, 9.965, 24.848], [4.556, 10.383, 18.117], [7.729, 5.338, 19.63], [9.145, 4.72, 22.838], [3.896, 4.718, 22.84], [9.189, 6.463, 24.802], [4.089, 4.055, 15.492], [1.176, 8.208, 23.041], [5.928, 7.838, 14.128], [5.309, 9.965, 23.325], [6.648, 3.533, 19.12], [5.323, 2.987, 21.08], [6.425, 8.215, 23.031], [2.654, 1.838, 16.341], [2.58, 5.224, 13.737], [2.597, 8.187, 20.678], [2.774, 8.245, 15.385], [10.402, 1.636, 16.055], [0.89, 10.088, 12.062], [10.189, 2.977, 13.08], [0.433, 0.61, 17.269], [5.177, 5.002, 19.148], [0.192, 2.954, 21.223], [2.946, 9.236, 13.414], [9.444, 8.985, 15.365], [4.985, 8.852, 15.841], [0.41, 9.938, 21.246], [7.406, 6.671, 13.701], [0.985, 7.895, 19.268], [6.994, 10.186, 16.84], [6.712, 0.791, 12.629], [10.364, 5.954, 16.602], [9.224, 4.235, 14.339], [3.458, 3.227, 16.849], [9.407, 6.34, 14.509], [7.216, 9.492, 14.084], [5.699, 1.695, 13.77], [0.242, 5.168, 12.247], [8.077, 2.97, 20.572], [4.167, 6.779, 14.344]]}, "structure_after_r2SCAN": {"cell_angstrom": [10.5, 10.5, 30.0], "elements": "O O O O O Si Si O O O O O O O Si O O Si O O O Si Si Si Si O O Si O O O Si O Si O O O O O O O Si O O O Si O Si O O Si Si O O Si O Si O O Si Si O O O Si O Si O O Si O Si O O O O Hf Hf O Hf Hf O O O O O O O O Hf O O Hf Hf O Hf O Hf Hf O O O Hf O Hf Hf O Hf O Hf O O O O Hf O Hf Hf O Hf O Hf O Hf O O O O O O O O O O O O O O O Hf Hf Hf O O O Ce Ce Ce O O Ce Tc O O O O O O O O O Ce O O Tc Ce O O O O O", "tags": "000100001100000111100001011101001111100100100110101111101101001110011110211212212211111222212122211111211222112122121222111211122212112221212112111111111111111111111111111", "positions_angstrom": [[8.595, 2.858, 5.139], [7.49, 2.323, 7.449], [4.572, 2.184, 7.734], [4.679, 6.285, 11.561], [8.938, 7.068, 8.391], [7.246, 3.088, 6.04], [4.482, 1.883, 6.144], [7.182, 4.684, 6.323], [7.773, 2.842, 11.961], [4.938, 0.034, 9.24], [0.291, 10.341, 7.804], [3.583, 8.041, 5.687], [9.866, 8.601, 6.098], [5.073, 6.066, 6.251], [10.054, 2.414, 5.741], [1.016, 5.64, 9.58], [6.176, 8.338, 17.927], [4.814, 1.63, 9.224], [3.495, 2.134, 10.012], [5.875, 2.416, 5.46], [7.478, 7.368, 6.289], [3.532, 6.531, 6.291], [8.811, 2.454, 8.371], [5.432, 7.627, 10.94], [6.568, 6.095, 6.826], [8.355, 3.576, 9.459], [2.888, 9.624, 10.625], [2.886, 2.437, 11.481], [2.935, 6.519, 7.812], [3.574, 4.861, 9.662], [10.207, 0.818, 5.403], [3.209, 9.513, 6.275], [3.814, 3.777, 11.988], [10.407, 9.003, 11.588], [9.234, 8.898, 12.71], [3.29, 1.112, 12.358], [9.042, 1.158, 9.283], [2.65, 5.409, 5.478], [6.499, 6.269, 8.447], [6.172, 2.056, 10.002], [4.184, 0.282, 5.899], [2.167, 3.931, 6.019], [0.484, 7.528, 11.292], [8.343, 9.506, 7.916], [10.048, 2.59, 7.351], [7.821, 6.587, 9.484], [1.361, 3.783, 14.268], [9.527, 10.202, 8.813], [6.112, 4.475, 10.608], [0.786, 3.398, 5.315], [4.562, 4.814, 10.918], [2.607, 10.116, 12.172], [9.796, 9.424, 10.165], [4.61, 7.988, 9.6], [5.426, 9.622, 17.138], [2.064, 4.099, 7.653], [3.834, 9.366, 9.336], [4.03, 8.023, 19.296], [1.741, 9.798, 5.679], [0.041, 6.02, 10.845], [8.673, 8.107, 7.122], [3.147, 9.31, 7.877], [8.941, 5.888, 10.49], [5.311, 8.707, 12.101], [8.607, 9.821, 13.924], [3.262, 2.797, 5.614], [2.335, 5.307, 8.724], [7.0, 7.468, 10.555], [1.122, 7.086, 14.194], [7.163, 3.234, 10.536], [7.814, 6.926, 16.25], [0.245, 10.005, 6.214], [3.751, 3.036, 24.643], [2.706, 10.452, 20.237], [8.903, 7.702, 18.533], [1.31, 3.035, 24.704], [7.241, 1.131, 20.86], [2.459, 4.785, 24.278], [8.959, 8.284, 22.69], [8.95, 8.329, 20.504], [-0.13, 6.534, 23.18], [9.0, 10.04, 24.64], [4.723, 6.338, 21.136], [9.288, 10.474, 17.613], [0.808, 1.508, 18.603], [2.296, 5.659, 19.738], [6.349, 1.546, 19.118], [8.999, 3.039, 24.642], [6.558, 3.037, 24.697], [2.458, 1.284, 24.277], [6.239, 1.287, 22.879], [7.56, 3.99, 17.318], [7.705, 4.786, 24.271], [3.742, 4.549, 20.533], [1.309, 10.033, 24.702], [-0.128, 3.036, 23.174], [8.962, 1.293, 22.686], [8.07, 8.775, 17.06], [1.25, 1.299, 20.677], [4.592, 2.779, 17.793], [7.144, 7.72, 20.622], [2.809, 2.569, 20.165], [2.458, 8.283, 24.28], [2.515, 6.58, 16.466], [1.281, 6.009, 17.985], [5.12, 6.537, 23.17], [6.235, 4.787, 22.88], [7.706, 8.286, 24.272], [8.87, 0.917, 13.744], [4.349, 1.099, 19.718], [3.711, 1.287, 22.692], [1.262, 10.164, 16.441], [6.559, 6.537, 24.695], [3.752, 10.039, 24.649], [5.744, 6.964, 19.528], [3.71, 8.291, 22.693], [8.599, 5.635, 17.64], [7.708, 1.287, 24.269], [0.987, 1.286, 22.888], [-0.126, 10.034, 23.173], [10.042, 6.551, 21.066], [9.306, 4.614, 20.569], [10.168, 4.911, 18.778], [5.121, 3.036, 23.171], [2.108, 3.969, 17.406], [1.322, 2.671, 11.579], [5.431, 10.507, 21.004], [0.985, 4.787, 22.892], [1.311, 6.534, 24.71], [3.754, 6.537, 24.646], [8.291, 10.199, 20.205], [6.559, 10.037, 24.698], [4.379, 10.487, 17.97], [7.612, 5.411, 19.487], [8.956, 4.792, 22.687], [3.707, 4.791, 22.69], [9.0, 6.536, 24.651], [3.968, 4.328, 15.396], [0.987, 8.281, 22.891], [5.635, 8.083, 13.962], [5.12, 10.038, 23.174], [6.54, 3.584, 18.94], [5.188, 3.026, 20.941], [6.236, 8.288, 22.881], [2.838, 1.79, 15.878], [2.429, 5.447, 13.789], [2.391, 8.186, 20.406], [2.546, 8.354, 15.428], [10.319, 2.019, 16.022], [0.961, 10.099, 12.147], [10.18, 3.106, 13.1], [0.2, 0.817, 17.133], [5.046, 5.025, 19.002], [0.057, 3.016, 21.077], [3.048, 9.324, 13.482], [9.134, 9.025, 15.242], [4.777, 8.934, 15.756], [0.24, 9.992, 21.064], [7.193, 6.965, 13.718], [1.187, 7.857, 18.676], [6.803, 10.29, 16.608], [6.541, 1.548, 13.521], [10.251, 5.991, 16.442], [9.018, 4.425, 14.115], [3.419, 3.207, 16.574], [9.214, 6.547, 14.471], [6.966, 9.763, 13.88], [5.603, 2.332, 14.825], [0.344, 5.143, 12.158], [7.959, 3.042, 20.397], [3.96, 6.915, 14.184]]}, "run_times": ["melt and quench of 2 cells with the learned potential PET-MAD, 64 runs (171 atoms): 2,659 to 7,281 s each on 4 vCPUs (AMD EPYC, Intel Xeon).", "r²SCAN relaxation, 127 runs (171 atoms): 703 to 15,956 s each on 16 vCPUs (AMD EPYC, Intel Xeon).", "HSE06 single point, 4 runs (171 atoms): 905 to 3,491 s each on 16 vCPUs (AMD EPYC, Intel Xeon).", "r²SCAN relaxation, with no result as it passed its time limit: 21,604 s on 16 vCPUs (AMD EPYC)."]}